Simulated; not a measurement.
{"series": "MoCl* → Mo* + Cl* on Mo₃Si(110)", "what_changes": "the layer that covers the face", "about": "These values are gathered from the members' own records, and the series may have further members that aren't given here. A pair of members is compared in the methods that have both. The methods disagree on it if two put it in opposite orders, each by more than any stated margin, and it's otherwise too close to tell if one is within that margin. Signs are counted likewise. A percentage is null where the mean size is within the margin. Agreement between methods doesn't show that they're right.", "quantities": [{"quantity": "the top above the reactants, in eV", "methods_and_checks": ["Plane-wave PAW DFT. rev-vdW-DF2 made the structures and vibrations, from starts that learned potentials proposed, and r²SCAN+rVV10, optB88-vdW and RPBE are single points on those structures. optB88-vdW is close kin to rev-vdW-DF2, so their agreement shows little. RPBE has no dispersion, so it binds large fragments too weakly, to the slab and to each other. A star marks what is adsorbed. Energies are electronic, with no zero-point energy unless they say so. PET-MAD ran with D3 dispersion. A covered cell keeps its whole layer, and no barrier to getting through that is counted. Against 15 barriers of small molecules on Ru, Rh, Ir and NiAl, derived from measurements (three are those of functionals that match molecular beams, one of them RPBE), the mean absolute error was 0.41 eV (46% of the mean size) in rev-vdW-DF2, 0.50 (55%) in r²SCAN+rVV10, 0.35 (39%) in optB88-vdW and 0.16 (18%) in RPBE. On average rev-vdW-DF2 put the 7 from the gas 0.56 eV (77%) too low, the 5 splittings on the surface 0.29 eV (31%) too low and the 3 recombinations 0.28 eV (22%) too high. In rev-vdW-DF2, 29 differences between them of over 0.2 eV (0.87 on average) were 58% off, and 86% had the right sign. So rev-vdW-DF2 missed our pass mark (0.2 eV and 25%, with differences under 50% off and 85% right in sign). RPBE met it. Trends between faces are barely tested. No measured case had a halogen, a precursor or a large ligand, or was on Mo or a silicide. That check is of clean faces. Among spectators only two values were checked, water's binding among O on Ru and CO's barrier to burning among O on Rh (with 0.44 of a layer, against the measured 0.5), and the mean absolute error was 0.18 eV (20% of the mean size) in rev-vdW-DF2, 0.33 (37%) in r²SCAN+rVV10, 0.18 (21%) in optB88-vdW and 0.27 (30%) in RPBE. These are too few for a pass."], "members": [{"member": "none", "rev-vdW-DF2": 0.98, "r²SCAN+rVV10": 1.1, "optB88-vdW": 0.98, "RPBE": 1.15}, {"member": "O*, 8 in the cell, or 5.9 a nm²", "note": "Its own record lists doubts. ", "rev-vdW-DF2": 1.12, "r²SCAN+rVV10": 1.18, "optB88-vdW": 1.12, "RPBE": 1.09}, {"member": "Si*, 8 in the cell, or 5.9 a nm²", "note": "Its own record lists doubts.", "rev-vdW-DF2": 0.32, "r²SCAN+rVV10": 0.31, "optB88-vdW": 0.24, "RPBE": 0.39}], "agreement": {"margin": 0.05, "all methods but RPBE": {"on_each_member's_sign": {"agree": 3, "disagree": 0}, "on_each_pair's_order": {"agree": 3, "disagree": 0}}, "all methods": {"on_each_member's_sign": {"agree": 3, "disagree": 0}, "on_each_pair's_order": {"agree": 2, "disagree": 1}}, "r²SCAN+rVV10 against rev-vdW-DF2": {"on_each_member's_sign": {"agree": 3, "disagree": 0}, "on_each_pair's_order": {"agree": 3, "disagree": 0}, "mean_difference": 0.0567, "mean_absolute_difference_as_percent_of_the_mean_size": 7.9, "mean_absolute_difference_in_changes_between_members_as_percent_of_their_mean_size": 16.3}, "optB88-vdW against rev-vdW-DF2": {"on_each_member's_sign": {"agree": 3, "disagree": 0}, "on_each_pair's_order": {"agree": 3, "disagree": 0}, "mean_difference": -0.0267, "mean_absolute_difference_as_percent_of_the_mean_size": 3.3, "mean_absolute_difference_in_changes_between_members_as_percent_of_their_mean_size": 10.0}, "RPBE against rev-vdW-DF2": {"on_each_member's_sign": {"agree": 3, "disagree": 0}, "on_each_pair's_order": {"agree": 2, "disagree": 1}, "mean_difference": 0.07, "mean_absolute_difference_as_percent_of_the_mean_size": 11.2, "mean_absolute_difference_in_changes_between_members_as_percent_of_their_mean_size": 25.0}}}]}